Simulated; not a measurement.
{"formula": "TiCoSn", "space_group": "F-43m", "property": "formation and cohesive energy", "units": {"formation energy": "eV per atom", "cohesive energy": "eV per atom"}, "notes": ["These energies are for 0 K, without zero-point motion, and without spin–orbit coupling unless their method names it.", "The starting structure is a calculated one from the Materials Project, with 3 atoms in the primitive cell.", "Each ground state has the lowest of a few collinear magnetic orders, which needn't be the real crystal's.", "A method without structure_from relaxed the crystal itself. Its time sums all of its runs on this crystal, with any search of magnetic orders. A method with structure_from starts from that ground state, whose runs its time leaves out, and so does one with relaxed_again_from, which then relaxes the crystal by its own method. Runs on elements and free atoms, which many crystals share, are mostly left out too. Machines differ, so like runs' times can differ severalfold. K-points are counted before symmetry."], "notes_on_several_methods": [{"methods": ["r²SCAN", "r²SCAN+D3", "r²SCAN+D4", "r²SCAN, corrected for spin–orbit coupling"], "note": "r²SCAN puts grey tin, the reference for Sn, too far below white tin, so a metal's formation energy can be about 0.1 eV too high for each Sn atom."}], "calculated": {"learned potentials": [{"method": "MACE-MPA-0 (a learned potential that was trained on PBE), at its own relaxed structure and not DFT's", "program": "UPET 0.3.1; MACE 0.3.16; ASE 3.30", "values": {"formation energy": -0.337}, "vCPU_hours": 0.53, "longest_run": "The learned potentials MACE-MPA-0, PET-MAD, PET-OMat and PET-OMATPES, relaxation in each (2 atoms): 41 s on 4 vCPUs (AMD EPYC)", "time_is_shared_with": ["PET-OMATPES", "PET-OMat"]}, {"method": "PET-OMat (a learned potential that was trained on PBE), at its own relaxed structure and not DFT's", "program": "UPET 0.3.1; MACE 0.3.16; ASE 3.30", "values": {"formation energy": -0.342}, "vCPU_hours": 0.53, "longest_run": "The learned potentials MACE-MPA-0, PET-MAD, PET-OMat and PET-OMATPES, relaxation in each (2 atoms): 41 s on 4 vCPUs (AMD EPYC)", "time_is_shared_with": ["PET-OMATPES", "MACE-MPA-0"]}, {"method": "PET-OMATPES (a learned potential that was trained on r²SCAN), at its own relaxed structure and not DFT's", "program": "UPET 0.3.1; MACE 0.3.16; ASE 3.30", "notes": ["In our tests against r²SCAN, PET-OMATPES's formation energies were typically 0.1 eV too low for each Co (with a scatter of 0.1)."], "values": {"formation energy": -0.294}, "vCPU_hours": 0.53, "longest_run": "The learned potentials MACE-MPA-0, PET-MAD, PET-OMat and PET-OMATPES, relaxation in each (2 atoms): 41 s on 4 vCPUs (AMD EPYC)", "time_is_shared_with": ["PET-OMat", "MACE-MPA-0"]}], "the local density approximation": [{"method": "LDA", "program": "our DFT code", "notes": ["Its PAW files were made for PBE, and in tests two programs' LDA formation energies typically differed by 0.01 eV per atom, and by 0.02 in oxides."], "values": {"formation energy": -0.399}, "magnetic_order": "none", "vCPU_hours": 0.27, "longest_run": "Our DFT code, LDA relaxation (3 atoms, 16×16×16 k-mesh, spin-polarised, 4 steps): 40 s on 4 vCPUs (Intel Xeon)"}], "GGAs": [{"method": "AM05", "program": "VASP 6.6.1", "values": {"formation energy": -0.343}, "magnetic_order": "none"}, {"method": "BLYP", "program": "our DFT code", "values": {"formation energy": -0.28}, "magnetic_order": "ferromagnetic", "vCPU_hours": 0.94, "longest_run": "Our DFT code, BLYP single point (6 atoms, 2,048 k-points, spin-polarised): 4.5 min on 4 vCPUs (Intel Xeon)"}, {"method": "PBE", "program": "VASP 6.6.1", "values": {"formation energy": -0.318}, "magnetic_order": "ferromagnetic"}, {"method": "PBE", "program": "our DFT code", "values": {"formation energy": -0.318}, "magnetic_order": "ferromagnetic", "vCPU_hours": 0.26, "longest_run": "Our DFT code, PBE single point (6 atoms, 432 k-points, spin-polarised, light settings): 28 s on 4 vCPUs (Intel Xeon)"}, {"method": "PBEsol", "program": "our DFT code", "values": {"formation energy": -0.359}, "magnetic_order": "ferromagnetic, undecided", "vCPU_hours": 0.24, "longest_run": "Our DFT code, PBEsol single point with band energies (3 atoms, 16×16×16 k-mesh, bands at 145 k-points, spin-polarised): 28 s on 4 vCPUs (Intel Xeon)"}, {"method": "PBEsol", "program": "VASP 6.6.1", "values": {"formation energy": -0.357}, "magnetic_order": "none"}, {"method": "revPBE", "program": "our DFT code", "values": {"formation energy": -0.292}, "magnetic_order": "ferromagnetic", "vCPU_hours": 0.95, "longest_run": "Our DFT code, revPBE relaxation (6 atoms, 2,048 k-points, spin-polarised, 4 steps): 2.2 min on 16 vCPUs (Intel Xeon)"}, {"method": "RPBE", "program": "our DFT code", "values": {"formation energy": -0.281}, "magnetic_order": "ferromagnetic", "vCPU_hours": 0.43, "longest_run": "Our DFT code, RPBE single point (6 atoms, 2,048 k-points, spin-polarised): 84 s on 4 vCPUs (Intel Xeon)"}], "GGAs with dispersion forces": [{"method": "BEEF-vdW", "program": "VASP 6.6.1", "values": {"formation energy": -0.249}, "magnetic_order": "ferromagnetic"}, {"method": "optB86b-vdW", "program": "VASP 6.6.1", "values": {"formation energy": -0.337}, "magnetic_order": "none"}, {"method": "optB88-vdW", "program": "VASP 6.6.1", "values": {"formation energy": -0.345}, "magnetic_order": "ferromagnetic"}, {"method": "PBE+D3", "program": "our DFT code", "values": {"formation energy": -0.33}, "magnetic_order": "ferromagnetic", "vCPU_hours": 0.22, "longest_run": "Our DFT code, PBE+D3 relaxation (3 atoms, 16×16×16 k-mesh, spin-polarised, 3 steps): 26 s on 4 vCPUs (Intel Xeon)"}, {"method": "rev-vdW-DF2", "program": "VASP 6.6.1", "values": {"formation energy": -0.342}, "magnetic_order": "none"}, {"method": "revPBE+D3", "program": "our DFT code", "values": {"formation energy": -0.313}, "magnetic_order": "ferromagnetic", "vCPU_hours": 0.23, "longest_run": "Our DFT code, revPBE+D3 relaxation (3 atoms, 16×16×16 k-mesh, spin-polarised, 4 steps): 28 s on 4 vCPUs (Intel Xeon)"}, {"method": "rVV10", "program": "VASP 6.6.1", "values": {"formation energy": -0.272}, "magnetic_order": "ferromagnetic"}, {"method": "vdW-DF-cx", "program": "VASP 6.6.1", "values": {"formation energy": -0.342}, "magnetic_order": "none"}, {"method": "vdW-DF2", "program": "VASP 6.6.1", "values": {"formation energy": -0.219}, "magnetic_order": "ferromagnetic, undecided"}, {"method": "vdW-DF3-opt2", "program": "VASP 6.6.1", "values": {"formation energy": -0.342}, "magnetic_order": "none"}, {"method": "BEEF-vdW, with its ensemble's spread", "program": "VASP 6.6.1", "relaxed_again_from": "r²SCAN", "magnetic_order_of_its_ground_state": "ferrimagnetic, undecided", "uncertainty_of_the_calculation": {"formation energy": 0.12}, "values": {"formation energy": -0.246}}], "meta-GGAs": [{"method": "r²SCAN", "program": "our DFT code", "values": {"formation energy": -0.284, "cohesive energy": 4.51}, "magnetic_order": "ferrimagnetic, undecided", "vCPU_hours": 0.96, "longest_run": "Our DFT code, r²SCAN single point (6 atoms, 432 k-points, spin-polarised, light settings): 91 s on 4 vCPUs (Intel Xeon)", "notes_on_the_results": {"notes": ["Its formation energy is from ω-Ti (space group P6/mmm, lower in r²SCAN than its usual form), ferromagnetic fcc Co (space group Fm-3m, lower in r²SCAN than its usual form) and grey Sn (space group Fd-3m)."]}}, {"method": "r²SCAN", "program": "VASP 6.6.1", "values": {"formation energy": -0.279, "cohesive energy": 4.47}, "magnetic_order": "antiferromagnetic", "notes_on_the_results": {"notes": ["Its formation energy is from ω-Ti (space group P6/mmm, lower in r²SCAN than its usual form), ferromagnetic fcc Co (space group Fm-3m, lower in r²SCAN than its usual form) and grey Sn (space group Fd-3m)."]}}, {"method": "r²SCAN+D3", "program": "our DFT code", "values": {"formation energy": -0.297}, "magnetic_order": "ferrimagnetic", "vCPU_hours": 2.9, "longest_run": "Our DFT code, r²SCAN+D3 single point, with its SCF unconverged (12 atoms, 6×6×6 k-mesh, spin-polarised, light settings): 8.8 min on 4 vCPUs (Intel Xeon)"}, {"method": "r²SCAN+D4", "program": "our DFT code", "values": {"formation energy": -0.294}, "magnetic_order": "antiferromagnetic", "vCPU_hours": 0.59, "longest_run": "Our DFT code, r²SCAN+D4 single point (12 atoms, 216 k-points, spin-polarised, light settings): 57 s on 4 vCPUs (Intel Xeon)"}, {"method": "r²SCAN+rVV10", "program": "our DFT code", "values": {"formation energy": -0.298, "cohesive energy": 4.76}, "magnetic_order": "antiferromagnetic", "vCPU_hours": 0.51, "longest_run": "Our DFT code, r²SCAN+rVV10 single point (6 atoms, 432 k-points, spin-polarised, light settings): 30 s on 4 vCPUs (Intel Xeon)", "notes_on_the_results": {"notes": ["Its formation energy is from ω-Ti (space group P6/mmm, lower in r²SCAN+rVV10 than its usual form), ferromagnetic fcc Co (space group Fm-3m, lower in r²SCAN+rVV10 than its usual form) and grey Sn (space group Fd-3m)."]}}, {"method": "r²SCAN+rVV10, corrected for spin–orbit coupling", "program": "our DFT code", "structure_from": "r²SCAN+rVV10", "spin_orbit_shift_from": {"formation energy": "r²SCAN+rVV10+SOC in our DFT code", "cohesive energy": "r²SCAN+rVV10+SOC in our DFT code"}, "values": {"formation energy": -0.298}, "vCPU_hours": 0.28, "longest_run": "Our DFT code, r²SCAN+rVV10+SOC single point with density of states (6 atoms, 245 k-points, 1,960-point k-mesh for the density of states): 63 s on 16 vCPUs (Intel Xeon)", "notes_on_the_results": {"notes": ["Its formation energy is from ω-Ti (space group P6/mmm, lower in r²SCAN+rVV10 than its usual form), ferromagnetic fcc Co (space group Fm-3m, lower in r²SCAN+rVV10 than its usual form) and grey Sn (space group Fd-3m)."]}}, {"method": "r²SCAN, corrected for spin–orbit coupling", "program": "our DFT code", "structure_from": "r²SCAN", "spin_orbit_shift_from": {"formation energy": "r²SCAN+SOC in our DFT code", "cohesive energy": "r²SCAN+SOC in our DFT code"}, "values": {"formation energy": -0.284}, "vCPU_hours": 0.5, "longest_run": "Our DFT code, r²SCAN+SOC single point with density of states (6 atoms, 245 k-points, 1,960-point k-mesh for the density of states): 1.9 min on 16 vCPUs (Intel Xeon)", "notes_on_the_results": {"notes": ["Its formation energy is from ω-Ti (space group P6/mmm, lower in r²SCAN than its usual form), ferromagnetic fcc Co (space group Fm-3m, lower in r²SCAN than its usual form) and grey Sn (space group Fd-3m)."]}}], "hybrid functionals": [{"method": "HSE06", "program": "our DFT code", "values": {"formation energy": -0.245}, "magnetic_order": "ferrimagnetic", "vCPU_hours": 17, "longest_run": "Our DFT code, HSE06 relaxation (6 atoms, 216 k-points, spin-polarised, 6 steps): 25 min on 16 vCPUs (Intel Xeon)", "notes_on_the_results": {"notes": ["Its formation energy is from ω-Ti (space group P6/mmm, ferrimagnetic in the lowest state that our search found in HSE06, unlike the real metal; HSE06 puts this form 38 meV per atom lower than hcp Ti), ferromagnetic fcc Co (space group Fm-3m; HSE06 puts this form 146 meV per atom lower than hcp Co) and grey Sn (space group Fd-3m)."]}}, {"method": "HSE06+D3", "program": "our DFT code", "values": {"formation energy": -0.275}, "magnetic_order": "antiferromagnetic, undecided", "vCPU_hours": 9.1, "longest_run": "Our DFT code, HSE06+D3 single point (6 atoms, 216 k-points, spin-polarised): 12 min on 16 vCPUs (AMD EPYC)", "notes_on_the_results": {"notes": ["Its formation energy is from ω-Ti (space group P6/mmm, ferrimagnetic in the lowest state that our search found in HSE06+D3, unlike the real metal; HSE06+D3 puts this form 37 meV per atom lower than hcp Ti), ferromagnetic fcc Co (space group Fm-3m; HSE06+D3 puts this form 180 meV per atom lower than hcp Co) and grey Sn (space group Fd-3m)."]}}, {"method": "HSEsol", "program": "our DFT code", "values": {"formation energy": -0.27}, "magnetic_order": "ferrimagnetic, undecided", "vCPU_hours": 10, "longest_run": "Our DFT code, HSEsol relaxation (6 atoms, 216 k-points, spin-polarised, 4 steps): 19 min on 16 vCPUs (Intel Xeon)", "notes_on_the_results": {"notes": ["Its formation energy is from ω-Ti (space group P6/mmm, ferrimagnetic in the lowest state that our search found in HSEsol, unlike the real metal; HSEsol puts this form 27 meV per atom lower than hcp Ti), ferromagnetic fcc Co (space group Fm-3m; HSEsol puts this form 172 meV per atom lower than hcp Co) and grey Sn (space group Fd-3m)."]}}, {"method": "r²SCAN0", "program": "our DFT code", "values": {"formation energy": -0.263}, "magnetic_order": "ferrimagnetic", "vCPU_hours": 11, "longest_run": "Our DFT code, r²SCAN0 relaxation (6 atoms, 216 k-points, spin-polarised, 6 steps): 14 min on 16 vCPUs (AMD EPYC)", "notes_on_the_results": {"notes": ["Its formation energy is from ω-Ti (space group P6/mmm, ferrimagnetic in the lowest state that our search found in r²SCAN0, unlike the real metal; r²SCAN0 puts this form 99 meV per atom lower than hcp Ti), hcp Co (space group P6_3/mmc, antiferromagnetic in the lowest state that our search found in r²SCAN0, unlike the real metal) and grey Sn (space group Fd-3m)."]}}, {"method": "HSE06, corrected for spin–orbit coupling", "program": "our DFT code", "structure_from": "HSE06", "spin_orbit_shift_from": {"formation energy": "r²SCAN+SOC in our DFT code"}, "values": {"formation energy": -0.245}, "vCPU_hours": 0.42, "longest_run": "Our DFT code, r²SCAN+SOC single point with density of states (3 atoms, 14×14×14 k-mesh): 94 s on 16 vCPUs (Intel Xeon)", "notes_on_the_results": {"notes": ["Its formation energy is from ω-Ti (space group P6/mmm, ferrimagnetic in the lowest state that our search found in HSE06, unlike the real metal; HSE06 puts this form 38 meV per atom lower than hcp Ti), ferromagnetic fcc Co (space group Fm-3m; HSE06 puts this form 146 meV per atom lower than hcp Co) and grey Sn (space group Fd-3m)."]}}], "the RPA": [{"method": "RPA", "program": "VASP 6.6.1", "structure_from": "r²SCAN", "magnetic_order_of_its_ground_state": "ferrimagnetic, undecided", "qualified_as": {"formation energy": "from hcp Ti, ferromagnetic hcp Co and white Sn"}, "uncertainty_of_the_calculation": {"formation energy": 0.04, "cohesive energy": 0.29}, "notes": ["In our two tests on magnetic alloys the RPA was no surer than r²SCAN.", "The RPA's orbitals, r²SCAN's and not PBEsol's, were chosen here partly because they matched measured energies and volumes slightly better, in tests that may have included this crystal."], "values": {"formation energy": -0.32, "cohesive energy": 4.35}}]}, "without_a_value": [{"methods": ["r²SCAN in ABINIT"], "why": "It gave no result. The electrons settled in another state when the bands were calculated."}, {"methods": ["PBE+U in our DFT code"], "why": "Our set-up doesn't run it: PBE+U's Hubbard U and elements' energies were fitted to oxides, and don't hold in an alloy."}, {"methods": ["SCAN in VASP"], "why": "Our set-up doesn't run it."}, {"methods": ["revTPSS in VASP"], "why": "Our set-up doesn't run it."}, {"methods": ["r²SCAN-L in VASP"], "why": "Our set-up doesn't run it."}, {"methods": ["OFR2 in VASP"], "why": "It gave no result. The electrons did not reach self-consistency."}, {"methods": ["AFQMC on cohesion, on r²SCAN in our DFT code"], "why": "Our set-up doesn't run it: As it's set up here, AFQMC walks closed shells at one k-point, so it takes only an insulator without moments, and this crystal isn't one."}, {"methods": ["diffusion Monte Carlo on cohesion, on r²SCAN in our DFT code"], "why": "Our set-up doesn't run it: As it's set up here, diffusion Monte Carlo takes only an insulator without moments, and this crystal isn't one."}]}